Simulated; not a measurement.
{"formula": "Sr2MgBiSb", "space_group": "Cmc2_1", "property": "spontaneous polarisation and its reversal", "method": {"name": "r²SCAN+rVV10, with a search for a non-polar structure from which the Berry phase could be followed, at 0 K", "program": "The DFT code, with our own scripts for that search", "known_error": "In our tests on eight crystals a second program repeated the reference's energy within about 4 meV per atom, but those references all had sound paths to their crystals, and lay less than 200 meV per atom above them."}, "notes": ["The reference was relaxed with its symmetry held, and is given with its own axes, origin and order of sites.", "The search went on to far references, which take a large shear, or a shift of over 1.2 Å for some atom or 0.56 Å as a root mean square.", "Of two far references that were found, DFT was given only the one that a learned potential, PET-OMat, chose after relaxing each itself. No value here is the potential's.", "The values leave out spin–orbit coupling.", "The remaining notes are on the crystal's structure and ground state.", "Without spin–orbit coupling, the gap in r²SCAN+rVV10 of a compound of Pb, Bi or Po can be far wider than the real one, as it is in PbTe and Bi₂Te₃.", "With spin–orbit coupling a gap in r²SCAN+rVV10 is usually too narrow, so it needn't be nearer the real one than the gap without."], "caution": "Some of these results are doubtful; see the notes after them.", "values": {"spontaneous_polarisation_μC_per_cm2": null, "switching_barrier_upper_bound_meV_per_atom": null, "polar_well_depth_upper_bound_meV_per_atom": null, "ideal_switching_field_upper_bound_MV_per_cm": null, "reference_energy_above_the_crystal_meV_per_atom": 54.5, "reference_structure": {"space_group": "Cmcm", "cell": {"a": 4.971, "b": 18.122, "c": 7.386}, "sites": [["Sr", "4a", 0, 0, 0], ["Sr", "4c", 0, 0.2016, 0.25], ["Mg", "4c", 0, 0.4049, 0.25], ["Bi", "4c", 0, 0.5706, 0.25], ["Sb", "4c", 0, 0.8313, 0.25]]}}, "structure": {"cell": {"a": 4.802, "b": 17.878, "c": 8.069}, "sites": [["Sr", "4a", 0, 0.0297, 0], ["Sr", "4a", 0, 0.2056, 0.3367], ["Mg", "4a", 0, 0.4046, 0.1571], ["Bi", "4a", 0, 0.4336, 0.7879], ["Sb", "4a", 0, 0.1708, 0.7431]], "relaxed_in": "r²SCAN+rVV10", "starting_structure": "a calculated one from the Open Quantum Materials Database"}, "ground_state": {"method": "r²SCAN+rVV10", "program": "dft", "energy_above_hull_meV_per_atom": 1, "magnetic_order": "none"}, "notes_on_the_results": {"notes": ["No polarisation or barrier is given. The reference is a non-polar structure halfway to the reversed crystal, but it has no gap, or one under 0.15 eV, in r²SCAN+rVV10 (whose gaps are usually too narrow). Each atom is taken straight to a nearby place of its kind in the reversed copy, so routes on which a group turns far, and most on which layers slide, aren't tried.", "With no path to it, a reference this high says little of how firmly the crystal is polar, and no depth is given for the polar well.", "A far one, in space group P4/mbm, lies 340 meV per atom above the crystal. It gives no polarisation, since it has no gap, or one under 0.15 eV, in r²SCAN+rVV10 (whose gaps are usually too narrow)."]}, "run_times": {"this_property": ["r²SCAN+rVV10 relaxation (10 atoms, 36 k-points, 6 steps): 24 s on 4 vCPUs (AMD EPYC).", "r²SCAN+rVV10 relaxation, 4 runs (10 atoms): from 13 s (144 k-points, 4 steps) to 18 s (90 k-points, 4 steps) on 16 vCPUs (AMD EPYC), summing to 62 s.", "r²SCAN+rVV10 single point (10 atoms, 320 k-points): 14 s on 16 vCPUs (AMD EPYC).", "The learned potential PET-OMat, screening of polarisation-switching paths (10 atoms, 2 paths): 21 s on 4 vCPUs (AMD EPYC).", "Together these used 23 vCPU-minutes."]}}